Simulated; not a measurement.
{"formula": "Li2W2O7", "space_group": "P-1", "property": "point defect", "of": {"defect": "C on O's site", "site": ["O", "2i", 0.0497, 0.1063, 0.6323]}, "method": {"name": "r²SCAN supercell at one k-point, searched from several starting structures in PBEsol, corrected for its size, and set against HSE06's band edges", "program": "VASP 6.6.1, with our DFT code for the band edges and the permittivity, and pydefect 0.10.1 for the correction", "known_error": "Twenty-four acceptors' levels were 0.26 eV from measured ones on average, and mostly too deep; formation energies were 0.5 eV off for Schottky and Frenkel pairs, nearly all in halides, and a like calculation of neutral oxygen vacancies was 0.8 eV off."}, "notes": ["The band edges are HSE06's, by our DFT code, 5.1 eV apart. Aligned by the mean electrostatic potential, HSE06's valence-band top lies 0.71 eV below r²SCAN's, and its conduction-band bottom 0.43 eV above r²SCAN's, whose gap is 3.96 eV with the supercell's settings. These values leave out spin–orbit coupling, which narrows the ground state's gap by 0.03 eV. Unless it is said below, a deep level stays put while those edges move, so its depth changes by that edge's shift.", "Only the nearest neighbours are listed, so longer bonds may be left out.", "The remaining notes are on the crystal's structure and ground state.", "In a wide-gap oxide of Ti, V, Nb, Ta, Mo or W, the gap in r²SCAN is typically 0 to 15% below the measured edge of absorption, by our tests."], "caution": "Some of these results are doubtful; see the notes after them.", "values": {"stable_charges": null, "transition_levels": null, "formation_energy_with_fermi_level_at_valence_band_top_eV": null, "formation_energy_with_fermi_level_in_mid_gap_eV": null}, "structure": {"cell": {"a": 5.06, "b": 7.049, "c": 8.33, "alpha": 69.66, "beta": 77.44, "gamma": 84.82}, "sites": [["Li", "2i", 0.3093, 0.2394, 0.4046], ["Li", "2i", 0.1409, 0.5024, 0.7666], ["W", "2i", 0.1873, 0.9507, 0.8354], ["W", "2i", 0.3017, 0.7466, 0.3221], ["O", "2i", 0.0497, 0.1063, 0.6323], ["O", "2i", 0.0799, 0.7118, 0.8679], ["O", "2i", 0.1801, 0.9144, 0.0749], ["O", "2i", 0.1789, 0.5217, 0.3201], ["O", "2i", 0.3553, 0.6868, 0.5362], ["O", "2i", 0.3529, 0.2522, 0.7999], ["O", "2i", 0.4607, 0.0623, 0.266]], "relaxed_in": "r²SCAN", "starting_structure": "a calculated one from the Materials Project"}, "ground_state": {"method": "r²SCAN", "program": "our DFT code", "energy_above_hull_meV_per_atom": 0, "magnetic_order": "none"}, "notes_on_the_results": {"notes": ["Charges from +4 to −2 were calculated, in a supercell of 88 atoms whose images lie 9.6 Å apart. There, at one mean-value k-point, away from Γ, VASP relaxed 23 defect structures with PBEsol, and then, with r²SCAN, the best at each charge that the defect held. A relaxation stops, often at its first step in the second functional, once it is predicted to gain under 4 meV more in the first or 8 meV in the second, and that gain is counted. One that runs out of steps may have up to 50 meV left. The size correction (after Kumagai and Oba) uses a static permittivity of 5.9 to 11.6 by axis. Of three sites it is on the one that is lowest at a charge of −2, by 0.51 and 1.52 eV in PBEsol. Its other charges were started only there, and on another site its levels may differ. Of the seven sites that O has, only three were calculated.", "The defect's levels aren't settled, since at a charge of +4 and +3 the whole cell rearranged. Started from the same rearrangement, the perfect supercell gains nothing that matters in PBEsol, so the rearrangement is the defect's own, and reaches too far for this cell.", "The study goes on without counting those runs of the defect, so none of the numbers below is settled. That leaves no calculated state at a charge of +4, though one there may be stable. It may lie far lower, so any formation energy below may be far too high, and any charge beyond those that were calculated is a guess. As the Fermi level rises through the gap, the defect's charge goes from +3 to +2, then +1, then −1, then −2. (+3/+2) lies 1.49 eV above the valence-band top and 3.63 eV below the conduction-band bottom. (+2/+1) lies 2.91 eV above the valence-band top and 2.21 eV below the conduction-band bottom: its electron traps itself on a single W (one with 6 O neighbours). That comes from the closed shell's own orbital, counted from the band edge, which avoids the self-interaction that spreads such a carrier. This level moves with that edge, so HSE06's shift is no part of its depth. (+1/−1) isn't settled: it comes out 3.21 eV above the valence-band top and 1.90 eV below the conduction-band bottom, but would move towards the trapped electron's level by as much as that one is too deep, divided by its change of charge. The crossing (+2/−1) doesn't depend on that, and lies 3.11 eV above the valence-band top. (−1/−2) lies 3.89 eV above the valence-band top and 1.22 eV below the conduction-band bottom.", "At a charge of −2, it has 2 W at 1.86 to 1.96 Å and 1 Li at 2.11 Å, where O had 2 W at 1.91 to 2.01 Å and 1 Li at 2.03 Å. At a charge of −1, with one unpaired electron and 55% of the atoms' spin on one C, it has 2 W at 1.94 to 2.04 Å and 1 Li at 2.15 Å, where O had 2 W at 1.91 to 2.01 Å and 1 Li at 2.03 Å. At a charge of +2, it has 2 O at 1.43 Å and 1 W at 2.20 Å, where O had 2 W at 1.91 to 2.01 Å and 1 Li at 2.03 Å (of which 1 Li is now 3.97 Å away and 1 W is now 2.22 Å away), and lies 1.5 Å off the site, and 2 Li atoms have moved 0.9 to 1.2 Å off their sites. At a charge of +3, with one unpaired electron and 62% of the atoms' spin on one W and one C, it has 2 O at 1.34 Å and 1 W at 2.20 Å, where O had 2 W at 1.91 to 2.01 Å and 1 Li at 2.03 Å (of which 1 Li is now 4.32 Å away and 1 W is now 2.63 Å away), and lies 1.9 Å off the site, and 2 Li atoms have moved 1.0 to 1.2 Å off their sites. At a charge of +1 the defect has the trapped electron. 69% of its orbital is on one W, with 6% on one O nearby. The W's 6 bonds to O, of 1.73 to 2.19 Å, change by between −0.04 and +0.16 Å.", "Formation energy, not settled: 4.37 eV with the Fermi level in mid-gap (−2.23 eV at the valence-band top and 2.25 eV at the conduction-band bottom), under the conditions of growth that favour the defect most, with chemical potentials, counted from the elements at 0 K, of 0.00 eV for C and −2.55 eV for O, in equilibrium with elemental C, solid Li₂WO₄ from the Materials Project and solid W₁₇O₄₇ from the Materials Project. Where the energy is below zero, the defect would form until it had moved the Fermi level.", "At a charge of +1 the defect can capture a hole from the valence-band top, which frees 2.91 eV. Its luminescence isn't settled, since its levels aren't, so these numbers are only for information. The atoms then move, by 3.4 amu^½ Å in mass-weighted distance, and give 0.88 eV to phonons, so the emission peaks at 2.03 eV. Of that relaxation, 0.34 eV is the correction for the cell's size, mostly for the ions' polarisation beyond it. The motion and its forces are only those within the cell. By the forces that set off that motion, the phonons' mean energy is 77 meV, and so the Huang–Rhys factor is 12. That makes the band 0.61 eV wide at half its height in the cold, and 0.64 eV at 300 K. The two states' parabolas cross 1.2 eV up, which is the classical barrier to capture without light. Any error in HSE06's gap passes into these energies.", "At a charge of +4 and +3 at least one starting structure didn't settle, or rearranged the whole cell, and is left out.", "These further numbers aren't settled. States at a charge of +4 and +3 aren't counted, since the whole cell rearranged. If they are counted, then by r²SCAN's own states, at +4, +3, +2, +1, 0, −1 and −2, without the trapped one, (+4/+3) lies 2.48 eV above the valence-band top, and (+3/+2) lies 2.52 eV above the valence-band top.", "The remaining notes are on the crystal's structure and ground state.", "The crystal's relaxation moved far from the starting structure."]}, "run_times": {"this_property": ["Our DFT code, r²SCAN single point (22 atoms, 45 k-points): 18 s on 4 vCPUs (AMD EPYC).", "Our DFT code, HSE06 single point with band energies (22 atoms, 24 k-points, bands at 4 k-points): 87 s on 16 vCPUs (AMD EPYC).", "Our DFT code, r²SCAN single point with band energies (22 atoms, 72 k-points, bands at 4 k-points): 10 s on 16 vCPUs (AMD EPYC).", "Our DFT code, r²SCAN DFPT Γ-point phonons, permittivity and Born charges with their ground state (22 atoms, 45 k-points, further k-points of its own for the field's response): 45 s on 16 vCPUs (AMD EPYC).", "pydefect, finite-size charge corrections, 32 runs: 2 to 4 s each on 4 vCPUs, summing to 82 s.", "Its runs, timed or not, include those on the perfect crystal, and any on an element, but not those behind its hull of competing phases."]}}